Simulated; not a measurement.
{"material": "amorphous SiO₂/largely crystalline HfO₂ with an oxide layer of 50% Ce and 50% Sc", "family": "dipole layers between amorphous silica and largely crystalline hafnia", "design": {"dopant": "Sc", "codopant": "Ce", "share": 50}, "added_cations_1e14_per_cm2": {"Ce": 3.63, "Sc": 3.63}, "method": "Learned potentials made this structure. NEP89 quenched the two films, and PET-MAD relaxed them, and then, with every mass set to 25 u, melted the middle of the stack at 5000 K, held it at 3200 K for 4.5 ps, cooled it to 1400 K in 9 ps and then to 100 K, and relaxed it. r²SCAN at 500 eV (PAW, Γ point, dipole correction) then relaxed it for up to 12 steps, towards 0.12 eV/Å. Atoms tagged 0 stayed where the potentials put them, and those tagged 2 moved as one body. The undoped stacks' and crystalline oxides' values were calculated beforehand in the DFT code, with the same PAW files. A threshold shift is the vacuum step of a blank, which is the same stack with a layer of HfO₂, less this stack's.", "check_against_measurements": "This method missed its check: for six elements, differences between mean shifts were 0.32 V off, where 0.25 was allowed and predicting no change gives 0.44. That supports a large change's direction, and not its size. The other quantities are unchecked. No measured shift was compared for Ce. Measured with Sc alone, in other stacks: −0.05 V for a whole film of its oxide, with fixed charge taken out (Adachi et al., ECS Transactions 11(4), 157, 2007).", "limits": "There is no silicon channel, gate metal or fixed charge, and the layer was put at the interface by hand. The potentials have no explicit long-range electrostatics. PET-MAD's energies favour large dipoles more than r²SCAN's do, so it probably exaggerates differences between layers. The slab's free faces can set its gap. The melt's height is fixed by an assumed volume for each oxide, which the added thickness mostly repeats.", "note": "This is one small glass. Its step scatters from glass to glass by 0.6 to 1.2 V, depending on the layer, so only the mean of many is a prediction. A state's shares are as the DFT code divides it among the atoms, and another division would give other shares.", "zero_of_the_shifts": "The blank only adds HfO₂ to HfO₂, which should shift nothing, yet its vacuum step lies 0.26 ± 0.05 V from that of the stack with no layer, for an unknown cause. So the zero of these shifts is unsure by about that much, and those from the blank were mostly more negative than the measured ones.", "threshold_shift_of_all_cells_V": {"mean": -0.417, "standard_error": 0.062, "cells": 126, "mean_from_the_stack_with_no_layer": -0.152}, "r2SCAN": {"vacuum_step_hafnia_less_silica_eV": -1.232, "slab_gap_eV": 1.525, "highest_filled_state_shares": {"O": 0.95, "Si": 0.0, "Hf": 0.04, "Ce": 0.0, "Sc": 0.0}, "lowest_empty_state_shares": {"O": 0.04, "Si": 0.0, "Hf": 0.0, "Ce": 0.95, "Sc": 0.0}, "threshold_shift_V": -0.353, "largest_force_left_eV_per_angstrom": 0.074, "dopants": {"Ce": {"effective_coordination_number": 4.44, "oxygen_bond_angstrom": 2.22, "share_of_its_oxygens_on_Si": 0.44, "share_of_its_oxygens_on_Hf": 0.61}, "Sc": {"effective_coordination_number": 5.11, "oxygen_bond_angstrom": 2.091, "share_of_its_oxygens_on_Si": 0.28, "share_of_its_oxygens_on_Hf": 0.72}}, "Si_O_Si_bridges": 41, "oxygens_on_one_Si": 14, "O_O_bonds": 0}, "structure_from_the_learned_potentials": {"cell_angstrom": [10.5, 10.5, 29.0], "elements": "O O Si O O O O Si O O O Si O O O Si O Si Si O O O O O O O Si O Si Si O O O Si O O Si O Si O Si O O O O Si O O Si O Si O O O O Si O O Si O O Si Si O O Si Si O Si Si O O O Hf O Hf O Hf Hf Hf Hf Hf O O O O O Hf O O O O O O O Hf O Hf O Hf O Hf O O Hf O Hf O Hf O O O Hf O O O O Hf O O O O O Hf O Hf Hf O O O Hf O Hf O O O O Hf O Hf O O O O O Ce O O O O Sc O Ce O Ce O O O O Sc Ce O O Sc O Sc", "tags": "0111011001111001111101001101100101010000011001100000110001111011000011011112221212222212111212112221222111221211112221221212112112111111222221211111111111111111111111", "positions_angstrom": [[8.967, 6.445, 8.316], [0.425, 1.958, 12.438], [1.024, 3.466, 12.255], [5.001, 6.664, 9.955], [9.405, 0.626, 8.202], [7.71, 7.461, 10.396], [9.095, 4.849, 10.368], [9.169, 3.607, 6.447], [5.308, 5.463, 5.488], [5.452, 2.839, 13.706], [8.412, 6.232, 12.56], [7.494, 7.435, 11.975], [3.508, 6.762, 12.271], [7.286, 8.563, 8.079], [1.901, 3.538, 7.729], [2.088, 10.303, 10.908], [8.957, 10.302, 17.991], [2.009, 4.316, 9.197], [9.818, 10.416, 9.615], [2.895, 9.412, 9.814], [4.008, 9.13, 7.568], [3.597, 4.693, 9.275], [6.119, 5.39, 7.921], [0.86, 5.498, 8.989], [9.94, 0.97, 15.72], [7.362, 0.752, 13.388], [3.455, 10.267, 8.564], [7.564, 3.727, 12.284], [1.371, 9.124, 13.71], [6.698, 5.622, 6.369], [3.082, 10.198, 5.407], [0.829, 0.354, 10.047], [2.336, 0.606, 7.74], [8.622, 0.333, 16.434], [7.866, 4.524, 6.022], [3.229, 0.909, 11.337], [9.377, 0.523, 6.575], [7.292, 7.122, 6.013], [1.704, 3.716, 6.126], [3.676, 7.601, 5.273], [1.979, 0.696, 6.145], [10.266, 8.751, 13.858], [7.968, 6.519, 15.606], [3.804, 6.419, 7.453], [4.608, 0.813, 9.087], [5.935, 3.367, 12.266], [5.673, 10.271, 11.444], [8.884, 2.026, 6.123], [8.414, 7.812, 8.99], [9.402, 3.874, 8.032], [4.685, 5.792, 8.644], [0.396, 0.261, 5.998], [1.562, 3.674, 10.672], [2.052, 3.964, 13.415], [2.661, 4.949, 5.563], [9.754, 5.168, 8.937], [0.123, 4.007, 5.765], [10.136, 4.338, 12.677], [6.441, 10.004, 12.878], [5.186, 4.709, 11.774], [8.957, 0.293, 10.933], [7.172, 8.71, 6.446], [8.768, 4.761, 11.928], [5.559, 2.315, 11.083], [8.358, 9.813, 6.077], [4.127, 9.036, 5.952], [3.829, 6.07, 5.87], [2.122, 2.226, 5.569], [4.794, 6.241, 11.518], [4.785, 0.952, 10.742], [5.762, 9.239, 5.78], [9.662, 8.811, 9.295], [1.923, 2.037, 17.831], [3.817, 3.385, 18.27], [9.235, 4.861, 17.912], [3.889, 9.549, 22.192], [0.388, 5.668, 23.672], [2.136, 1.712, 23.296], [9.546, 7.899, 15.629], [7.385, 4.305, 22.202], [5.708, 6.047, 19.606], [2.138, 6.965, 23.3], [9.128, 5.715, 21.721], [7.39, 8.113, 23.727], [9.125, 0.464, 21.709], [0.387, 8.11, 23.723], [0.381, 4.588, 20.015], [0.387, 4.302, 22.198], [7.407, 4.576, 19.927], [0.187, 6.171, 15.395], [4.01, 7.121, 19.854], [5.64, 8.434, 21.912], [4.479, 6.252, 15.211], [2.136, 5.714, 21.717], [7.455, 7.142, 19.746], [0.587, 8.567, 18.428], [7.385, 2.86, 23.725], [7.387, 9.551, 22.192], [9.134, 3.188, 21.909], [9.055, 0.911, 19.674], [9.136, 8.435, 21.908], [0.386, 9.55, 22.194], [7.382, 0.418, 23.667], [0.419, 7.082, 19.86], [7.286, 3.323, 18.228], [9.301, 7.63, 17.889], [9.133, 1.714, 23.295], [5.636, 3.188, 21.911], [2.102, 0.785, 19.627], [5.639, 5.717, 21.719], [3.796, 1.89, 19.713], [5.515, 4.739, 18.057], [1.539, 0.475, 16.264], [5.624, 9.861, 18.1], [3.889, 0.415, 23.665], [2.139, 3.185, 21.906], [0.388, 2.858, 23.718], [0.379, 3.412, 18.318], [5.634, 0.465, 21.707], [3.888, 8.109, 23.723], [7.198, 4.048, 16.239], [2.138, 8.435, 21.908], [7.26, 1.885, 19.768], [5.639, 6.964, 23.305], [3.858, 4.574, 20.03], [2.228, 6.02, 19.608], [5.635, 1.711, 23.295], [7.408, 9.866, 20.061], [3.86, 9.855, 20.073], [0.379, 0.417, 23.665], [5.569, 0.706, 19.56], [7.349, 1.318, 16.364], [9.174, 6.062, 19.542], [3.552, 0.716, 15.916], [0.364, 9.855, 20.008], [0.391, 1.906, 19.847], [7.384, 5.668, 23.683], [9.136, 6.965, 23.304], [3.884, 2.857, 23.725], [3.887, 4.301, 22.199], [2.134, 0.462, 21.712], [0.507, 3.654, 16.163], [3.887, 5.667, 23.674], [5.77, 7.296, 17.823], [7.679, 8.886, 12.655], [9.198, 4.636, 15.549], [5.351, 9.506, 13.956], [5.949, 7.106, 12.353], [1.523, 9.38, 12.094], [2.194, 10.008, 18.047], [4.245, 7.734, 13.874], [1.502, 0.123, 14.3], [9.507, 0.49, 13.004], [8.161, 9.373, 15.85], [2.348, 4.9, 15.358], [2.24, 7.445, 18.108], [0.507, 9.119, 16.448], [5.511, 2.197, 17.933], [9.114, 2.39, 18.155], [7.372, 8.688, 18.36], [5.319, 1.62, 15.495], [2.386, 8.102, 14.379], [3.768, 3.548, 16.174], [6.072, 5.874, 16.319], [2.157, 4.709, 18.026], [3.988, 8.591, 18.446]]}, "structure_after_r2SCAN": {"cell_angstrom": [10.5, 10.5, 29.0], "elements": "O O Si O O O O Si O O O Si O O O Si O Si Si O O O O O O O Si O Si Si O O O Si O O Si O Si O Si O O O O Si O O Si O Si O O O O Si O O Si O O Si Si O O Si Si O Si Si O O O Hf O Hf O Hf Hf Hf Hf Hf O O O O O Hf O O O O O O O Hf O Hf O Hf O Hf O O Hf O Hf O Hf O O O Hf O O O O Hf O O O O O Hf O Hf Hf O O O Hf O Hf O O O O Hf O Hf O O O O O Ce O O O O Sc O Ce O Ce O O O O Sc Ce O O Sc O Sc", "tags": "0111011001111001111101001101100101010000011001100000110001111011000011011112221212222212111212112221222111221211112221221212112112111111222221211111111111111111111111", "positions_angstrom": [[8.967, 6.445, 8.316], [0.317, 2.085, 12.346], [0.982, 3.552, 12.183], [4.957, 6.731, 9.916], [9.405, 0.626, 8.202], [7.694, 7.492, 10.397], [9.048, 4.871, 10.342], [9.169, 3.607, 6.447], [5.308, 5.463, 5.488], [5.398, 2.953, 13.603], [8.294, 6.25, 12.553], [7.421, 7.5, 11.964], [3.426, 6.747, 12.223], [7.286, 8.563, 8.079], [1.901, 3.538, 7.729], [2.098, 10.294, 10.885], [8.954, 10.612, 17.716], [2.013, 4.328, 9.174], [9.793, 10.412, 9.609], [2.886, 9.407, 9.79], [4.008, 9.13, 7.568], [3.602, 4.694, 9.276], [6.119, 5.39, 7.921], [0.86, 5.498, 8.989], [9.833, 1.284, 15.392], [7.278, 0.868, 13.317], [3.455, 10.267, 8.564], [7.575, 3.722, 12.239], [1.305, 9.196, 13.618], [6.698, 5.622, 6.369], [3.082, 10.198, 5.407], [0.788, 0.334, 10.108], [2.336, 0.606, 7.74], [8.559, 0.643, 16.187], [7.866, 4.524, 6.022], [3.211, 0.932, 11.31], [9.377, 0.523, 6.575], [7.292, 7.122, 6.013], [1.704, 3.716, 6.126], [3.676, 7.601, 5.273], [1.979, 0.696, 6.145], [10.19, 8.872, 13.643], [7.841, 6.817, 15.366], [3.804, 6.419, 7.453], [4.608, 0.813, 9.087], [5.934, 3.428, 12.175], [5.647, 10.306, 11.41], [8.884, 2.026, 6.123], [8.414, 7.812, 8.99], [9.402, 3.874, 8.032], [4.685, 5.792, 8.644], [0.396, 0.261, 5.998], [1.541, 3.688, 10.626], [2.033, 4.036, 13.305], [2.661, 4.949, 5.563], [9.754, 5.168, 8.937], [0.123, 4.007, 5.765], [10.122, 4.476, 12.633], [6.4, 10.084, 12.851], [5.263, 4.804, 11.685], [8.884, 0.31, 10.886], [7.172, 8.71, 6.446], [8.724, 4.813, 11.887], [5.539, 2.366, 11.016], [8.358, 9.813, 6.077], [4.127, 9.036, 5.952], [3.829, 6.07, 5.87], [2.122, 2.226, 5.569], [4.744, 6.304, 11.472], [4.765, 0.99, 10.716], [5.762, 9.239, 5.78], [9.665, 8.804, 9.301], [1.849, 2.366, 17.561], [3.743, 3.722, 18.017], [9.158, 5.182, 17.622], [3.809, 9.926, 21.891], [0.308, 6.045, 23.371], [2.056, 2.09, 22.995], [9.407, 8.144, 15.446], [7.305, 4.682, 21.901], [5.619, 6.403, 19.321], [2.058, 7.342, 22.999], [9.048, 6.092, 21.42], [7.31, 8.49, 23.426], [9.045, 0.842, 21.408], [0.307, 8.488, 23.422], [0.313, 4.959, 19.714], [0.307, 4.679, 21.897], [7.346, 4.935, 19.637], [0.058, 6.446, 15.183], [3.925, 7.486, 19.553], [5.56, 8.812, 21.61], [4.371, 6.451, 15.032], [2.056, 6.091, 21.416], [7.365, 7.499, 19.465], [0.483, 8.918, 18.167], [7.305, 3.237, 23.424], [7.307, 9.928, 21.892], [9.054, 3.566, 21.608], [9.0, 1.262, 19.384], [9.056, 8.812, 21.607], [0.306, 9.927, 21.893], [7.302, 0.795, 23.366], [0.324, 7.444, 19.58], [7.222, 3.644, 17.961], [9.193, 7.943, 17.614], [9.053, 2.091, 22.994], [5.555, 3.565, 21.61], [2.025, 1.138, 19.343], [5.558, 6.094, 21.418], [3.717, 2.247, 19.447], [5.456, 5.054, 17.8], [1.434, 0.769, 16.002], [5.533, 10.227, 17.76], [3.809, 0.792, 23.364], [2.059, 3.562, 21.605], [0.307, 3.235, 23.417], [0.309, 3.752, 18.049], [5.554, 0.842, 21.406], [3.808, 8.487, 23.422], [7.121, 4.337, 15.972], [2.057, 8.812, 21.607], [7.189, 2.23, 19.474], [5.559, 7.341, 23.004], [3.774, 4.949, 19.735], [2.14, 6.38, 19.312], [5.555, 2.088, 22.994], [7.312, 10.224, 19.742], [3.787, 10.214, 19.756], [0.299, 0.795, 23.364], [5.493, 1.043, 19.264], [7.304, 1.639, 16.214], [9.082, 6.403, 19.253], [3.417, 0.904, 15.676], [0.277, 10.228, 19.728], [0.322, 2.278, 19.576], [7.304, 6.045, 23.382], [9.056, 7.342, 23.003], [3.804, 3.234, 23.424], [3.807, 4.679, 21.898], [2.054, 0.84, 21.412], [0.461, 3.939, 15.892], [3.807, 6.044, 23.373], [5.68, 7.635, 17.54], [7.619, 8.945, 12.662], [9.104, 4.898, 15.274], [5.286, 9.644, 13.926], [5.853, 7.232, 12.304], [1.678, 9.272, 12.036], [2.073, 10.335, 17.776], [4.129, 7.916, 13.723], [1.374, 0.254, 14.063], [9.439, 0.6, 12.942], [8.084, 9.705, 15.57], [2.286, 5.163, 15.152], [2.139, 7.797, 17.824], [0.392, 9.428, 16.178], [5.421, 2.516, 17.665], [9.06, 2.72, 17.866], [7.262, 9.016, 18.074], [5.249, 1.749, 15.368], [2.294, 8.212, 14.383], [3.694, 3.797, 15.933], [6.002, 6.152, 16.082], [2.094, 5.053, 17.725], [3.89, 8.932, 18.137]]}, "run_times": ["melt and quench of 2 cells with the learned potential PET-MAD, 64 runs (166 atoms): 2,159 to 4,455 s each on 4 vCPUs (AMD EPYC, Intel Xeon).", "r²SCAN relaxation, 127 runs (166 atoms): 387 to 5,953 s each on 16 vCPUs (AMD EPYC, Intel Xeon).", "HSE06 single point, 4 runs (166 atoms): 468 to 1,099 s each on 16 vCPUs (AMD EPYC, Intel Xeon)."]}